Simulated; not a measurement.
{"formula": "AgV3O8", "space_group": "P2_1/m", "property": "spin–orbit splittings at the band edges", "method": {"name": "r²SCAN with spin–orbit coupling", "program": "dft", "known_error": "In our tests on 11 semiconductors with no atom heavier than tellurium, r²SCAN's split-off energies were typically 5% under the measured ones (in Carrier and Wei, arXiv:cond-mat/0403409), while its gaps are usually too narrow, and its spin splittings have had only one test against measurement (Sakano et al., arXiv:1205.3005)."}, "notes": ["The bands, and so the gap, were made self-consistent with spin–orbit coupling, with no atom moved.", "The crystal has an inversion, which with time reversal keeps every level twofold, so no band's spins are split.", "Coordinates of k are in the reciprocal axes of the conventional cell.", "The remaining notes are on the crystal's structure and ground state.", "r²SCAN puts Cu's and Ag's filled d levels too high, so such a compound's gap is typically 0.8 to 1.5 eV too narrow, and can close."], "structure": {"cell": {"a": 7.245, "b": 3.559, "c": 12.131, "beta": 107.24}, "sites": [["Ag", "2e", 0.1879, 0.25, 0.184], ["V", "2e", 0.6839, 0.25, 0.042], ["V", "2e", 0.7395, 0.25, 0.3078], ["V", "2e", 0.8819, 0.25, 0.5766], ["O", "2e", 0.0456, 0.25, 0.4293], ["O", "2e", 0.1772, 0.25, 0.6742], ["O", "2e", 0.3983, 0.25, 0.9592], ["O", "2e", 0.524, 0.25, 0.2218], ["O", "2e", 0.6914, 0.25, 0.4484], ["O", "2e", 0.7823, 0.25, 0.6794], ["O", "2e", 0.8024, 0.25, 0.9473], ["O", "2e", 0.855, 0.25, 0.1752]], "relaxed_in": "r²SCAN", "starting_structure": "a calculated one from the Materials Project"}, "values": {"r²SCAN_gap_without_the_coupling_eV": 0.94, "r²SCAN_gap_with_the_coupling_eV": 0.91, "valence_top_at": "near k = (0.5, 0.17, 0)", "conduction_bottom_at": "zone-boundary point k = (0, 0, 0.5)", "valence_spin_splitting_meV": 0, "valence_spin_splitting_coefficient_α_eV_Å": 0, "conduction_spin_splitting_meV": 0, "conduction_spin_splitting_coefficient_α_eV_Å": 0}, "ground_state": {"method": "r²SCAN", "program": "dft", "energy_above_hull_meV_per_atom": 0, "magnetic_order": "none"}, "notes_on_the_results": {"notes": ["Without the coupling, neither edge is a threefold level that lies clear of the other bands, so no split-off energy is given."]}, "run_times": {"this_property": ["r²SCAN+SOC single point with band energies (24 atoms, 60 k-points, with a search for the band edges over many further k-points): 36 s on 16 vCPUs (AMD EPYC)."]}}